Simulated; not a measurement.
{"formula": "Hf4ZrPd", "space_group": "P4/mmm", "property": "optical response and colour of a metal", "method": {"name": "r²SCAN", "program": "dft", "known_error": "In our tests on 21 metals, its reflectance near 633 nm missed the measured one by 4 percentage points in the median, but by 19 to 28 in copper, TiN and AuAl₂, and in an earlier test by 38 in VN."}, "notes": ["The spectrum is that of independent particles, without local fields or spin–orbit coupling. The free electrons' damping isn't calculated, but taken as 0.1 eV. The transitions between bands are smeared by 0.1 eV, and their lifetimes, which would smooth peaks and dips, are left out.", "A reflectance is a flat surface's at normal incidence, and the colour is that of its mirror reflection in daylight. They and ε are means over polarisations. The film is free-standing and has that mean ε, and the sunlight is AM1.5G. The sphere is far smaller than the wavelength, and a value for a range is a mean over photon energy.", "The lowest plasmon is taken as the first energy at which ε₁ rises through zero with an ε₂ under 2, or under 5 if that zero is sharp. The strongest peak of energy loss can lie far higher. Over 8 eV ε₁ often grazes zero, so the plasmon can be many eV wide, and another zero could have counted. Its energy hasn't been tested against measurement."], "values": {"unscreened_plasma_energy_of_free_electrons_eV": 3.57, "least_unscreened_plasma_energy_over_polarisations_eV": 2.62, "polarisation_of_plasmon_and_onset": "across c", "lowest_plasmon_eV": 16.41, "interband_onset_eV": null, "reflectance_percent": {"450 nm": 51, "550 nm": 55, "633 nm": 58, "650 nm": 59}, "permittivity_at_633_nm": {"ε1": -4.2, "ε2": 20}, "interband_ε2": {"0.5 eV": 81, "0.75 eV": 52, "1 eV": 50, "1.25 eV": 34, "1.5 eV": 28, "2 eV": 20, "3 eV": 13, "5 eV": 8.4}, "plasmonic_quality_−ε1/ε2_at_633_nm": 0.22, "colour_CIELAB": {"L*": 79, "a*": 2, "b*": 4, "C*": 5}, "sunlight_absorbed_by_an_opaque_piece_percent": 38, "daylight_through_a_10_nm_film_percent": 26, "width_of_hyperbolic_range_eV": 0.0, "absorption_of_a_small_sphere_in_water_um2_per_um3": {"400 to 700 nm": 17, "700 to 1350 nm": 4.6}, "mean_interband_ε2_from_800_to_2500_nm": 46}, "structure": {"cell": {"a": 3.182, "c": 12.468}, "sites": [["Hf", "2g", 0, 0, 0.3556], ["Hf", "2h", 0.5, 0.5, 0.1865], ["Zr", "1a", 0, 0, 0], ["Pd", "1d", 0.5, 0.5, 0.5]], "relaxed_in": "r²SCAN", "starting_structure": "a calculated one from the Alexandria database"}, "ground_state": {"method": "r²SCAN", "program": "dft", "energy_above_hull_meV_per_atom": 49, "magnetic_order": "none"}, "notes_on_the_results": {"notes": ["The free electrons' plasma energy is 3.57 eV (4.0 across c and 2.6 along c). The plasmon is given for light polarised across c, where the crystal conducts best. That polarisation's ε₁ first rises through zero at 3.62 eV, but with an ε₂ of 11 that is too damped to count as a plasmon. The lowest zero that is sharp, or has little loss, is the plasmon at 16.41 eV.", "For light polarised across c, the ε₂ of the transitions between bands is already over 1 at 0.3 eV, the lowest energy that is looked at, so no onset is given. A clear window, in which it stays under 1 just above the plasmon, is looked for only where the plasmon lies under 5 eV.", "At 633 nm, depending on the polarisation, it reflects 56% across c and 61% along c, a contrast of 5 points.", "The absorption of a small sphere of it in water has no strong, clear peak between 0.5 and 5 eV, but rises to 59 μm² per μm³ by 5 eV. The sphere's plasmon needs ε₁ near −3.5 and a small ε₂.", "From 4.77 eV to 5.15 eV, ε₁ is negative for one polarisation and positive for another, and that is the widest of several such stretches. But to count as hyperbolic it has to be larger in size than ε₂ in both, and no such range is 0.05 eV wide. Within that stretch it comes nearest at 4.96 eV, where ε is −2.9 + 8.1i across c and 1.3 + 8.8i along c."]}, "run_times": {"this_property": ["r²SCAN single point with independent-particle optics (6 atoms, 484 k-points, 242-point k-mesh for the optics, 136 bands, k·p interpolation between the k-points): 75 s on 4 vCPUs (AMD EPYC)."]}}